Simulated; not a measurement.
{"formula": "Ti5Mn4Ir", "space_group": "P4/mmm", "property": "altermagnetism and spin splitting", "method": {"name": "r²SCAN", "program": "dft", "known_error": "Its classing of a given order agreed with a second analysis for all 137 antiferromagnets in our tests, so it is as sure as the calculated order and structure."}, "notes": ["The values leave out spin–orbit coupling.", "The remaining notes are on the crystal's structure and ground state.", "r²SCAN can give a metal moments that are too large, or that the real one lacks, and can choose the wrong order."], "caution": "The crystal's structure or ground state is in some doubt; see the notes after the results.", "structure": {"cell": {"a": 3.011, "c": 15.172}, "sites": [["Ti", "1a", 0, 0, 0], ["Ti", "2g", 0, 0, 0.2035], ["Ti", "2g", 0, 0, 0.3926], ["Mn", "2h", 0.5, 0.5, 0.0994], ["Mn", "2h", 0.5, 0.5, 0.2992], ["Ir", "1d", 0.5, 0.5, 0.5]], "relaxed_in": "r²SCAN", "starting_structure": "a calculated one from the Alexandria database"}, "values": {"is_altermagnet": false, "largest_spin_moment_within_a_sphere_μB": 2.23}, "ground_state": {"method": "r²SCAN", "program": "dft", "energy_above_hull_meV_per_atom": 16, "magnetic_order": "antiferromagnetic", "kind_of_order_is_decided_in_this_method": false}, "notes_on_the_results": {"notes": ["In the calculated order, spins are parallel out to 6.05 Å, and opposed in all of the Mn2–Mn2 pairs at 6.09 Å and in none at 6.73 Å. An element's sites are numbered as they come in the structure. The real crystal's pattern can be another.", "It isn't an altermagnet, since a translation takes one spin's atoms to the other's, which makes the two spins' bands the same at every k-point. None of the orders that were searched is one.", "The remaining notes are on the crystal's structure and ground state.", "The magnetic order is undecided, since the lowest states are too close to rank with confidence."]}}